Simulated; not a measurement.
{"material": "Fm-3m CaF₂(111) on monolayer HfSe₂", "what": "A dielectric film's permittivity, and the inverse capacitance of its ideal interface, calculated in r²SCAN+rVV10", "check_against_measurements": "The interface capacitance from this method failed its check against measurements, so it is only an ideal, abrupt interface's and shouldn't be taken for a real device's. On six measured capacitors it did worse than guessing, being about 60 m²/F too low for two of amorphous Al₂O₃, for which sapphire stood in, and from 7 too low to 9 too high for the others. The permittivities were far better than guessing, but also missed the bars that were set beforehand: the static one through a few crystals with soft modes, and the electronic one narrowly.", "cell": {"method": "Both lattices are from r²SCAN+rVV10 in VASP, and the channel is strained to fit the film. This is the pair's smallest fit, whose faces needn't be those that would grow. The learned potential PET-MAD, with D3's dispersion, relaxed 32 placings and chose the endings and how the two lie, on a thicker channel that was then cut to one layer. r²SCAN+rVV10 in our DFT code then relaxed the stack to 0.01 eV/Å, within any symmetry that it nearly had, and with the channel's furthest plane of atoms held where that potential left it. The DFT runs have no spin. It wasn't searched for unstable modes, and nothing tests whether the two would react.", "film": {"bulk_lattice_lengths_A": [5.427, 5.427, 5.427], "atoms": 21, "thickness_between_outer_atoms_A": 20.3, "plane_at_the_interface_before_relaxing": "1 F"}, "channel": {"bulk_lattice_lengths_A": [3.755, 3.755, 6.19], "atoms": 3, "thickness_between_outer_atoms_A": 3.0, "plane_at_the_interface_before_relaxing": "1 Se", "strain_in_the_plane": "+2.2% and +2.2%"}, "shortest_distance_across": "3.41 Å, from the channel's Se to the film's Ca"}, "warnings": ["The film meets the channel with a bare cut of its crystal, whose atoms lack neighbours. A real, passivated face may lie further off, and each Å of vacuum adds 11.3 m²/F."], "definitions": "The permittivity is along the film's normal. For a film of thickness t, 1/C per area is t/(ε ε₀) plus this one interface's inverse capacitance, and a capacitor's other interface adds its own. t counts from where the film would begin if all its atoms had the density of its middle, and each Å by which that plane is moved into the film adds 11.29/ε m²/F. A negative value only means that the film acts thinner than t. The added oxide thickness is the same quantity in Å of SiO₂. The channel's quantum capacitance is left out, and is a further term in series, which can be far larger. Here t counts from 1.84 Å above the channel's highest atom. Our DFT code's own output counts t from the input's dielectric_boundary, midway between the two sides, so it prints another value.", "with_relaxed_ions": {"method": "r²SCAN+rVV10, on 8×8 k-points with 0.026 eV of Fermi–Dirac smearing. A charged sheet over the film draws in 3×10¹² electrons per cm², and the values come from a straight line through the potential's change in the film. The ions relax in its field, at 0 K, with the film free along its normal and in shear but clamped in its plane. Constant forces cancel those that the first relaxation left.", "program": "Our DFT code (PAW, 500 eV)", "known_error": "The permittivity was a median of 4% from measurements at room temperature, on 39 crystals, but four of the five measured above 30 came out 18 to 110% too high. The inverse capacitance failed its check, and in trials on about 40 stacks a thicker film, a tighter relaxation or an electrode's finer k-mesh moved it by up to 0.8 m²/F, but for one that then fell into another structure.", "errors_from_the_lines_bend_and_any_leak_alone": {"permittivity": 0.01, "inverse_capacitance_m2_per_F": 0.04}, "static_permittivity": 6.91, "inverse_interface_capacitance_m2_per_F": 6.0, "added_oxide_thickness_A": 2.1}, "with_frozen_ions": {"method": "r²SCAN+rVV10, on 8×8 k-points with 0.026 eV of Fermi–Dirac smearing. A charged sheet over the film draws in 3×10¹² electrons per cm², and the values come from a straight line through the potential's change in the film. The ions are frozen.", "program": "Our DFT code (PAW, 500 eV)", "known_error": "The permittivity was 5% too high on average, against 36 measured crystals. This inverse capacitance wasn't compared with measurements. A k-mesh twice as fine moved it by up to 0.3 m²/F on ten electrodes. VASP repeated it within 0.5 on five of the six stacks that had a value in both codes.", "errors_from_the_lines_bend_and_any_leak_alone": {"permittivity": 0.0004, "inverse_capacitance_m2_per_F": 0.01}, "electronic_permittivity": 2.21, "inverse_interface_capacitance_m2_per_F": 8.8, "added_oxide_thickness_A": 3.0}, "bulk_crystal": {"method": "The dielectric response of the film's bulk crystal in r²SCAN+rVV10, along the film's normal, at 0 K and in a fixed cell", "program": "our DFT code", "known_error": "Against measurements, the electronic value was 5% too high on average (41 crystals). The static one was a median of 5% off (43), but up to 60% too high where a mode is soft, and over three times too high in rutile.", "pressure_at_this_lattice_GPa": -0.5, "static_permittivity": 7.05, "electronic_permittivity": 2.2}, "structure": {"about": "As relaxed above. The first 21 atoms are the film's.", "cell_in_the_plane_A": [[3.837, 0.0], [-1.919, 3.323]], "symbols": "F Ca F F Ca F F Ca F F Ca F F Ca F F Ca F F Ca F Se Hf Se", "positions_A": "0.00 2.22 31.96; -1.92 3.32 31.16; 1.92 1.11 30.38; -1.92 3.32 28.83; 1.92 1.11 28.05; 0.00 2.22 27.27; 1.92 1.11 25.71; 0.00 2.22 24.93; 0.00 0.00 24.15; 0.00 2.22 22.58; 0.00 0.00 21.81; 1.92 1.11 21.03; 0.00 0.00 19.46; 1.92 1.11 18.68; 0.00 2.22 17.91; 1.92 1.11 16.34; 0.00 2.22 15.56; 1.92 3.32 14.78; 0.00 2.22 13.23; 1.92 3.32 12.45; 1.92 1.11 11.66; 1.92 1.11 6.00; 0.00 2.22 7.52; 3.84 0.00 9.04"}, "run_times": ["structure search with the learned potential PET-MAD and D3 (27 atoms): 57 s on 16 vCPUs (Intel Xeon).", "r²SCAN+rVV10 relaxation of the stack in our DFT code (24 atoms): 27 s on 16 vCPUs (AMD EPYC).", "r²SCAN+rVV10 gating of the stack with frozen ions in our DFT code (24 atoms): 51 s on 16 vCPUs (AMD EPYC).", "r²SCAN+rVV10 gating of the stack with relaxed ions in our DFT code (24 atoms): 174 s on 16 vCPUs (AMD EPYC).", "r²SCAN+rVV10 dielectric response of the bulk crystal in our DFT code (3 atoms): 15 s on 16 vCPUs (AMD EPYC)."]}